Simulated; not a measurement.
{"formula": "AcAlH6", "space_group": "R-3m", "property": "relaxed structure and formation energy", "method": {"name": "r²SCAN", "program": "our DFT code", "known_error": "On compounds other than oxides and halides in our tests, it missed measured formation enthalpies by 0.06 eV per atom and volumes by 1.6% on average."}, "notes": ["A learned potential took the relaxation's first steps, and DFT finished it. No distortion of lower symmetry was looked for, except any that an order of spins or orbitals brings, so the crystal may be unstable against one.", "The values with spin–orbit coupling rest on a further run, with no atom moved. All the others leave it out.", "The hull is built from a list of measured and predicted phases of these elements, in the same method. Most of those were relaxed by a learned potential and then loosely by DFT, which in a few left the potential's cell as it was.", "The formation energy leaves out zero-point energy, which matters with so much hydrogen.", "The formation energy is relative to fcc Ac, fcc Al and H₂ molecules.", "Our list of phases has no other structure of this formula, so none was compared.", "Actinium has no stable isotope, so this crystal is radioactive.", "The gap in r²SCAN is typically 20 to 30% too narrow, by our tests."], "values": {"formation_energy_eV_per_atom": -0.436, "energy_above_hull_meV_per_atom": 0, "cohesive_energy_eV_per_atom": 3.08, "band_gap_eV": 3.11, "gap_is_direct": false, "least_direct_gap_eV": 3.95, "density_g_per_cm3": 5.11, "volume_Å3_per_atom": 10.57, "magnetic_order": "none", "formation_energy_with_spin_orbit_eV_per_atom": -0.435, "band_gap_with_spin_orbit_eV": 3.11, "least_direct_gap_with_spin_orbit_eV": 3.96, "dimensions_of_bonding": 3, "is_polar": false, "nearest_neighbours_Å": {"Al–H": 1.73, "Ac–H": 2.53}, "neighbours": {"Ac": "12 H (6 at 2.53 and 6 at 2.54 Å) and 2 Al at 3.25 Å (Al–Ac–Al 180°)", "Al": "6 H at 1.73 Å and 2 Ac at 3.25 Å (Ac–Al–Ac 180°) [AlH₆ octahedron, angles 84 to 96°]", "H": "1 Al at 1.73 Å and 2 Ac at 2.53 and 2.54 Å"}, "lowest_mixture_of_other_formulas": [{"formula": "AcH3", "space_group": "Fm-3m", "share_of_atoms": 0.5, "formation_energy_eV_per_atom": -0.675, "structure_is_from": "the Materials Project"}, {"formula": "AlH3", "space_group": "R-3c", "share_of_atoms": 0.5, "formation_energy_eV_per_atom": -0.068, "structure_is_from": "the Materials Project"}], "energy_above_that_mixture_meV_per_atom": -65}, "structure": {"cell": {"a": 6.71, "c": 6.504}, "sites": [["Ac", "3a", 0, 0, 0], ["Al", "3b", 0, 0, 0.5], ["H", "18h", 0.1154, 0.8846, 0.6676]], "relaxed_in": "r²SCAN", "before_relaxation": {"source": "a calculated one, made by putting other elements into a structure from the Materials Project or the Crystallography Open Database and relaxing it with the learned potential PET-OMat", "space_group": "R-3m", "cell": {"a": 6.72, "c": 6.51}, "sites": [["Ac", "3a", 0, 0, 0], ["Al", "3b", 0, 0, 0.5], ["H", "18h", 0.116, 0.884, 0.6689]]}}, "repeats": [{"of": "relaxation and ground state", "report": ["VASP relaxed AcAlH₆ again in r²SCAN, from our DFT code's structure but with its own starting spins, with VASP's own PAW files and energies of the elements. Our DFT code's values are in brackets.", "It has space group R-3m, with a = 6.707 Å (6.710 Å), c = 6.500 Å (6.504 Å), and no atom shifted by more than 0.001 Å within the cell.", "Formation energy: −0.439 eV per atom (−0.436).", "Volume: 10.55 Å³ per atom (10.57).", "Gap: 3.11 eV (3.11)."], "run_times": {"this_calculation": ["The learned potential PET-OMat, finite-difference Hessian to precondition DFT's relaxation (8 atoms): 11 s on 4 vCPUs (AMD EPYC)."]}}], "notes_on_the_results": {"notes": ["Through its 12 H, Ac shares faces with 2 Al, edges with 6 Ac, and corners with 6 Al. Through its 6 H, Al shares faces with 2 Ac, and corners with 6 Ac.", "The relaxed crystal is itself among the listed phases, one built by analogy with a form of LaAlH₆.", "No moments survive from a start with parallel spins.", "The band gap is indirect, from the zone-boundary point k = (0.5, 0, 0.5) to Γ. The least direct gap lies at a point near k = (0.39, 0.39, 0). Here k is in the reciprocal axes of the conventional cell."]}, "run_times": {"relaxation_and_ground_state": ["The learned potential PET-MAD, first guess at the structure, which DFT may not use (8 atoms): 11 s on 4 vCPUs (AMD EPYC).", "Our DFT code, r²SCAN single point, 3 runs (8 atoms): from 3 s (108 k-points) to 9 s (540 k-points) on 4 vCPUs (Intel Xeon), summing to 20 s.", "Our DFT code, r²SCAN relaxation (8 atoms, 5×5×5 k-mesh, 7 steps): 11 s on 4 vCPUs (Intel Xeon).", "Our DFT code, r²SCAN single point with band energies, 3 runs (8 atoms, 5×5×5 k-mesh): from 3 s (bands at 15 k-points) to 6 s (bands at 30 k-points) on 4 vCPUs (Intel Xeon), summing to 13 s.", "Our DFT code, r²SCAN+SOC single point with band energies (8 atoms, 108 k-points, bands at 9 k-points): 17 s on 4 vCPUs (Intel Xeon).", "Together these used 4.8 vCPU-minutes."]}}